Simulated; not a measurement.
{"formula": "TbAgSe2", "space_group": "I4_1md", "property": "spontaneous polarisation and its reversal", "method": {"name": "r²SCAN, by the Berry phase along a path from a relaxed non-polar structure, at 0 K", "program": "Our DFT code, with our own scripts for that structure, the path, the branch and the barrier", "known_error": "In our tests on 22 ferroelectric phases, the polarisation at 0 K was typically 28% from the one measured at finite temperature and usually too high, by half or more in all five with barriers under 5 meV per atom. At worst it was 6.6 times the measured one in SrBi₂Ta₂O₉ and 3.5 times in Sn₂P₂S₆, or 1.9 and 2.3 times other published values, which we took up only after seeing those misses. No measurement tests the barrier or the field."}, "notes": ["The polarisation is the change from the reference, a non-polar structure halfway to the reversed crystal, on the one branch that the Berry phase follows over 6 points of a path from there to the crystal, which are interpolated and not relaxed. It is the charge that this route carries, and one that moves other atoms, or turns whole molecules, can give another size or the opposite sign.", "The reference was relaxed with its symmetry held, and is given with its own axes, origin and order of sites.", "The shifts of the crystal's sites run from the reference to the crystal, and are measured from the mean of the Se atoms.", "The reference is the top of the path. Another route could be easier.", "The ideal field comes from the path's steepest slope of the energy against the polarisation, with the whole crystal turning over at once. Real crystals switch at far lower fields, by moving the walls between domains, if they don't break down first.", "References were sought only in the crystal's primitive cell. An antipolar order that needs a larger cell wasn't tried, and could lie far lower, even below the crystal.", "The tests that give the known error had no compound of Tb.", "The remaining notes are on the crystal's structure and ground state.", "Tb is calculated as trivalent, with its 4f electrons held in the core, so their moment and levels are left out. Its PAW file is pslibrary's, regenerated with an added f projector that was set by agreement with VASP.", "r²SCAN puts Cu's and Ag's filled d levels too high, so such a compound's gap is typically 0.6 to 1.1 eV too narrow, and can close."], "caution": "The crystal's structure or ground state is in some doubt; see the notes after the results.", "values": {"spontaneous_polarisation_μC_per_cm2": 10.6, "switching_barrier_upper_bound_meV_per_atom": 2.9, "polar_well_depth_upper_bound_meV_per_atom": 2.9, "ideal_switching_field_upper_bound_MV_per_cm": 2.7, "its_components_along_the_axes_μC_per_cm2": {"c": 10.6}, "quanta_between_branches_μC_per_cm2": {"c": 99.4}, "shifts_along_the_polarisation_Å": {"Ag": 0.46, "Tb": 0.02, "Se1": 0.05, "Se2": -0.05}, "reference_band_gap_eV": 0.91, "reference_energy_above_the_crystal_meV_per_atom": 2.9, "reference_structure": {"space_group": "I4_1/amd", "origin_choice": 2, "cell": {"a": 5.705, "c": 12.097}, "sites": [["Ag", "4a", 0, 0.75, 0.125], ["Tb", "4b", 0, 0.25, 0.375], ["Se", "8e", 0, 0.25, 0.1378]]}}, "structure": {"cell": {"a": 5.677, "c": 12.34}, "sites": [["Ag", "4a", 0, 0, 0], ["Tb", "4a", 0, 0, 0.4642], ["Se", "4a", 0, 0, 0.2293], ["Se", "4a", 0, 0, 0.6956]], "relaxed_in": "r²SCAN", "starting_structure": "a calculated one from the Materials Project"}, "ground_state": {"method": "r²SCAN", "program": "our DFT code", "energy_above_hull_meV_per_atom": 39, "magnetic_order_without_4f_moments": "none"}, "notes_on_the_results": {"notes": ["The path has a gap at every point that was calculated.", "The remaining notes are on the crystal's structure and ground state.", "The crystal's relaxation moved far from the starting structure.", "The crystal lies 39 meV per atom above another structure of this formula, one built by analogy with a form of TbAgTe₂, in space group P-42_1m."]}, "run_times": {"this_property": ["Our DFT code, r²SCAN relaxation (8 atoms, 75 k-points, 5 steps): 13 s on 4 vCPUs (AMD EPYC).", "Our DFT code, r²SCAN single point (8 atoms, 200 k-points): 10 s on 4 vCPUs (AMD EPYC).", "Our DFT code, r²SCAN single point with band energies, 2 runs (8 atoms, 147 k-points): 9 s (bands at 7 k-points) and 16 s (bands at 71 k-points) on 4 vCPUs (AMD EPYC).", "Our DFT code, r²SCAN single point with Berry-phase polarisation, 6 runs (8 atoms, 7×7×7 k-mesh): 11 to 21 s each on 4 vCPUs (AMD EPYC), summing to 1.7 min.", "Together these used 10 vCPU-minutes."]}}